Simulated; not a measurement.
{"formula": "Ni3Zn", "space_group": "C2/m", "property": "electric field gradients and quadrupole couplings", "method": {"name": "r²SCAN", "program": "our DFT code", "known_error": "In our tests on 74 crystals, none a known magnet or with a U, 83 quadrupole couplings lay typically 10% from the measured ones, but small ones can be far off, and in four salts with nearly degenerate d orbitals Fe's Mössbauer splittings were mostly 1.6 to 3 times too large."}, "notes": ["The gradients are for atoms at rest. Vzz is the tensor's principal value of largest size. A coupling is the size of eQVzz/h, for the isotope's tabulated quadrupole moment Q (Stone, IAEA, INDC(NDS)-0833, 2021). A site's number counts its element's sites in the structure's order.", "The gradients are those of the magnetic state, whose order, uneven filling of the orbitals or slight distortion can give a site a gradient or an asymmetry that the structure's symmetry forbids. Where it makes a site's atoms differ, the largest is given. An NQR line leaves out the hyperfine field of that order, which would split it.", "The remaining notes are on the crystal's structure and ground state.", "r²SCAN can give a metal moments that are too large, or that the real one lacks, and can choose the wrong order."], "caution": "Some of these results are doubtful; see the notes after them.", "values": {"sites": {"Ni1": {"Vzz_1e21_V_per_m2": 1.63, "asymmetry": 0.25, "isotope": "61Ni", "quadrupole_coupling_size_MHz": 6.37, "highest_NQR_line_MHz": 3.22}, "Ni2": {"Vzz_1e21_V_per_m2": -1.3, "asymmetry": 0.16, "isotope": "61Ni", "quadrupole_coupling_size_MHz": 5.08, "highest_NQR_line_MHz": 2.55}, "Zn": {"Vzz_1e21_V_per_m2": 2.5, "asymmetry": 0.27, "Vzz_axis": "along b (towards a neighbouring Zn)", "isotope": "67Zn", "quadrupole_coupling_size_MHz": 7.37, "highest_NQR_line_MHz": 2.18}}}, "structure": {"cell": {"a": 8.268, "b": 2.521, "c": 4.298, "beta": 100.46}, "sites": [["Ni", "2a", 0, 0, 0], ["Ni", "4i", 0.2512, 0, 0.7573], ["Zn", "2d", 0, 0.5, 0.5]], "relaxed_in": "r²SCAN", "starting_structure": "a calculated one from the Alexandria database"}, "ground_state": {"method": "r²SCAN", "program": "our DFT code", "energy_above_hull_meV_per_atom": 37, "magnetic_order": "ferromagnetic"}, "notes_on_the_results": {"notes": ["The gradient at Ni1 and Ni2 is less sure than the known error says. In our repeats of gradients over 0.3 × 10²¹ V/m² that passed our other checks, our DFT code's and VASP's sizes differed by over a quarter at 17 of 48 sites of Ni and 12 of 44 of Ir, against 4% of all others.", "At Ni1 and Ni2, a coarser mesh of k-points may change the gradient by up to a quarter, or by 0.04 × 10²¹ V/m² where it is small.", "The remaining notes are on the crystal's structure and ground state.", "Another structure of this formula, one from the Materials Project in space group I4/mmm, lies 17 meV per atom below the crystal."]}, "run_times": {"this_property": ["Our DFT code, r²SCAN single point with electric field gradients, 2 runs (4 atoms, spin-polarised): 3.0 min (9,600 k-points) and 6.5 min (25,200 k-points) on 16 vCPUs (Intel Xeon)."]}}